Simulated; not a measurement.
{"formula": "FeC6O2N6H8", "space_group": "C2/m", "property": "band gap", "method": {"name": "HSE06, without phonons or spin–orbit coupling", "program": "dft", "known_error": "In our tests on 44 magnetic insulators of 3d metals, HSE06 missed the measured gap, mostly an edge of absorption, by 0.7 eV on average, and was usually too wide."}, "notes": ["Whether the gap is direct is judged in the zone of the magnetic cell, which is twice as large as the crystal's primitive cell and folds its bands.", "Excitations within a partly filled d shell can absorb light far below this gap.", "The remaining notes are on the crystal's structure and ground state.", "r²SCAN+rVV10 can choose the wrong magnetic order, or give one to a crystal that really has none."], "values": {"band_gap_eV": 3.57, "gap_type": "direct", "least_direct_gap_eV": 3.57}, "structure": {"cell": {"a": 11.922, "b": 7.385, "c": 6.346, "beta": 120}, "sites": [["Fe", "2a", 0, 0, 0], ["C", "4i", 0.2325, 0, 0.8823], ["C", "8j", 0.0831, 0.3473, 0.353], ["O", "4i", 0.1869, 0, 0.0523], ["N", "4i", 0.3758, 0, 0.5308], ["N", "8j", 0.0518, 0.2045, 0.264], ["H", "4i", 0.148, 0, 0.7003], ["H", "4i", 0.259, 0, 0.2216], ["H", "8j", 0.2097, 0.3786, 0.0936]], "relaxed_in": "r²SCAN+rVV10", "starting_structure": "a measured one from the Crystallography Open Database"}, "ground_state": {"method": "r²SCAN+rVV10", "program": "dft", "energy_above_hull_meV_per_atom": 306, "band_gap_eV": 1.12, "magnetic_order": "antiferromagnetic"}, "run_times": {"this_property": ["HSE06 single point with band energies (46 atoms, 18 k-points, bands at 6 k-points, spin-polarised): 81 s on 16 vCPUs (AMD EPYC)."]}}